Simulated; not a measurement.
{"material": "amorphous SiO₂/largely crystalline HfO₂ with an oxide layer of 75% Th and 25% B", "family": "dipole layers between amorphous silica and largely crystalline hafnia", "design": {"dopant": "B", "codopant": "Th", "share": 75}, "added_cations_1e14_per_cm2": {"B": 1.81, "Th": 5.44}, "method": "Learned potentials made this structure. NEP89 quenched the two films, and PET-MAD relaxed them, and then, with every mass set to 25 u, melted the middle of the stack at 5000 K, held it at 3200 K for 4.5 ps, cooled it to 1400 K in 9 ps and then to 100 K, and relaxed it. r²SCAN at 500 eV (PAW, Γ point, dipole correction) then relaxed it for up to 12 steps, towards 0.12 eV/Å. Atoms tagged 0 stayed where the potentials put them, and those tagged 2 moved as one body. The undoped stacks' and crystalline oxides' values were calculated beforehand in the DFT code, with the same PAW files. A threshold shift is the vacuum step of a blank, which is the same stack with a layer of HfO₂, less this stack's.", "check_against_measurements": "This method missed its check: for six elements, differences between mean shifts were 0.32 V off, where 0.25 was allowed and predicting no change gives 0.44. That supports a large change's direction, and not its size. The other quantities are unchecked. No measured shift was compared for B. No measured shift was compared for Th.", "limits": "There is no silicon channel, gate metal or fixed charge, and the layer was put at the interface by hand. The potentials have no explicit long-range electrostatics. PET-MAD's energies favour large dipoles more than r²SCAN's do, so it probably exaggerates differences between layers. The slab's free faces can set its gap. The melt's height is fixed by an assumed volume for each oxide, which the added thickness mostly repeats.", "note": "This is one small glass. Its step scatters from glass to glass by 0.6 to 1.2 V, depending on the layer, so only the mean of many is a prediction. A state's shares are as the DFT code divides it among the atoms, and another division would give other shares.", "zero_of_the_shifts": "The blank only adds HfO₂ to HfO₂, which should shift nothing, yet its vacuum step lies 0.26 ± 0.05 V from that of the stack with no layer, for an unknown cause. So the zero of these shifts is unsure by about that much, and those from the blank were mostly more negative than the measured ones.", "threshold_shift_of_all_cells_V": {"mean": -0.376, "standard_error": 0.064, "cells": 128, "mean_from_the_stack_with_no_layer": -0.111}, "r2SCAN": {"vacuum_step_hafnia_less_silica_eV": -0.673, "slab_gap_eV": 4.323, "highest_filled_state_shares": {"O": 0.95, "Si": 0.0, "Hf": 0.04, "Th": 0.0, "B": 0.0}, "lowest_empty_state_shares": {"O": 0.38, "Si": 0.0, "Hf": 0.4, "Th": 0.22, "B": 0.0}, "threshold_shift_V": -0.243, "largest_force_left_eV_per_angstrom": 0.098, "dopants": {"B": {"effective_coordination_number": 2.99, "oxygen_bond_angstrom": 1.357, "share_of_its_oxygens_on_Si": 0.0, "share_of_its_oxygens_on_Hf": 0.83}, "Th": {"effective_coordination_number": 5.9, "oxygen_bond_angstrom": 2.351, "share_of_its_oxygens_on_Si": 0.39, "share_of_its_oxygens_on_Hf": 0.64}}, "Si_O_Si_bridges": 42, "oxygens_on_one_Si": 12, "O_O_bonds": 0}, "structure_from_the_learned_potentials": {"cell_angstrom": [10.5, 10.5, 30.0], "elements": "O O O O O O O O O O Si O O Si O Si O Si Si Si O O Si O Si Si O O O O O O O O O Si Si Si Si O O O O Si Si Si Si O O O O O O Si O Si Si Si O Si Si O O O Si O O O O O O O O O Hf O O Hf O O O O Hf Hf O Hf Hf O O O O O O O Hf Hf Hf O O O Hf O O O O Hf O O O O O Hf Hf O O O O Hf O O O Hf Hf O O Hf Hf O O O Hf O Hf O O Hf Hf O Hf O Hf O O O Th O O O Th O O O O B O Th Th O O Th B O O O O O Th", "tags": "11111101011001100110110011000111111010000000110010101101010001010100000021221212222211112112111112211221111222121222221121212211222221111121221111111111111111111111111", "positions_angstrom": [[0.039, 7.802, 11.976], [0.621, 6.196, 13.771], [9.237, 9.816, 10.961], [1.142, 0.462, 10.317], [9.744, 5.333, 11.455], [8.775, 3.056, 13.393], [4.453, 9.65, 7.028], [6.79, 1.737, 15.928], [8.537, 1.467, 6.579], [8.345, 7.292, 10.579], [3.22, 6.204, 12.049], [7.376, 3.233, 5.266], [0.946, 4.693, 7.268], [3.306, 0.945, 12.471], [6.087, 0.195, 10.909], [6.876, 3.673, 9.19], [5.668, 2.308, 6.791], [5.259, 9.506, 11.653], [1.391, 2.064, 10.609], [7.638, 4.477, 6.307], [7.515, 4.721, 10.244], [6.963, 2.138, 9.689], [7.037, 1.801, 6.052], [3.736, 7.984, 9.087], [10.317, 2.57, 13.33], [10.292, 10.249, 9.799], [4.227, 7.091, 6.68], [0.634, 2.072, 6.86], [2.06, 8.692, 7.161], [8.186, 8.371, 13.001], [4.848, 6.289, 15.499], [1.169, 3.407, 16.629], [5.764, 9.354, 13.175], [0.241, 2.435, 11.714], [1.011, 3.528, 13.957], [10.15, 5.696, 7.292], [9.028, 8.344, 11.62], [1.544, 3.213, 7.597], [5.978, 0.838, 9.438], [6.539, 0.26, 5.674], [0.088, 8.867, 8.994], [5.784, 6.479, 8.657], [7.687, 3.846, 7.805], [4.573, 2.698, 7.917], [4.464, 4.973, 14.62], [4.877, 7.125, 9.839], [0.469, 8.68, 7.412], [9.09, 5.178, 6.167], [1.777, 5.759, 11.44], [5.279, 3.87, 8.832], [0.868, 0.708, 16.808], [10.352, 9.984, 6.636], [10.429, 1.335, 14.432], [7.221, 9.34, 13.895], [9.738, 0.863, 8.766], [0.409, 6.189, 12.177], [5.798, 6.813, 7.049], [8.772, 5.76, 10.223], [4.536, 1.378, 8.873], [9.944, 0.983, 7.166], [3.575, 8.362, 7.498], [4.252, 6.018, 10.812], [6.461, 5.6, 6.22], [1.641, 0.406, 19.03], [6.073, 9.755, 6.891], [2.128, 0.399, 13.458], [9.519, 5.755, 8.785], [6.605, 8.215, 6.739], [3.15, 3.108, 7.256], [6.627, 10.364, 8.307], [1.504, 2.949, 9.185], [10.481, 7.232, 6.895], [4.823, 1.286, 22.916], [1.855, 6.968, 15.964], [1.321, 8.008, 24.306], [1.318, 9.261, 22.723], [3.298, 4.17, 15.463], [6.57, 5.423, 23.206], [7.924, 2.159, 19.944], [1.323, 6.536, 22.918], [6.569, 4.048, 24.676], [8.317, 9.263, 22.723], [10.07, 5.425, 23.206], [4.823, 2.756, 24.308], [4.735, 10.051, 19.003], [2.766, 6.722, 19.214], [1.299, 4.134, 20.599], [10.127, 10.358, 21.014], [8.32, 6.539, 22.916], [7.309, 0.404, 18.066], [3.749, 1.215, 17.233], [1.324, 4.01, 22.726], [1.299, 5.288, 18.906], [3.072, 0.118, 21.047], [0.182, 7.517, 17.152], [10.15, 3.965, 17.843], [8.322, 0.158, 19.918], [3.072, 1.608, 24.733], [3.07, 4.049, 24.684], [10.44, 3.051, 19.642], [7.064, 2.606, 17.888], [10.066, 1.61, 24.733], [3.073, 6.86, 24.734], [7.903, 0.308, 13.852], [2.922, 2.88, 20.297], [5.43, 6.014, 17.373], [6.499, 7.578, 18.129], [6.57, 9.3, 24.681], [8.321, 1.291, 22.907], [4.821, 6.538, 22.914], [10.25, 5.594, 16.561], [10.068, 0.174, 23.207], [4.701, 4.082, 20.516], [6.569, 6.857, 24.733], [10.071, 6.859, 24.732], [4.827, 9.262, 22.721], [4.818, 4.011, 22.725], [3.07, 0.174, 23.206], [6.566, 4.88, 20.986], [6.143, 4.224, 17.176], [1.32, 1.286, 22.923], [3.631, 1.26, 19.261], [4.822, 8.007, 24.306], [8.305, 4.483, 18.66], [3.071, 9.3, 24.675], [8.321, 2.758, 24.302], [1.458, 9.474, 20.549], [8.86, 7.659, 17.883], [8.321, 4.015, 22.72], [6.575, 1.606, 24.73], [8.32, 8.008, 24.307], [10.069, 4.051, 24.677], [6.573, 0.171, 23.205], [3.086, 8.041, 20.652], [4.392, 5.363, 18.983], [1.351, 5.038, 15.329], [8.424, 3.995, 20.571], [10.41, 8.867, 15.728], [1.321, 2.759, 24.31], [3.026, 5.347, 21.063], [3.072, 5.421, 23.21], [10.066, 9.301, 24.678], [10.042, 5.138, 21.139], [1.177, 8.106, 18.88], [5.394, 8.693, 20.547], [2.819, 2.07, 11.387], [4.397, 1.618, 13.471], [5.292, 2.537, 19.334], [6.691, 2.313, 13.766], [5.608, 8.176, 10.822], [3.771, 10.101, 11.663], [5.801, 4.189, 14.242], [3.049, 7.656, 12.728], [0.633, 0.37, 18.094], [3.665, 5.228, 13.232], [8.971, 0.398, 16.094], [1.774, 8.612, 14.255], [7.74, 8.615, 19.77], [8.995, 2.499, 17.096], [2.333, 1.787, 15.429], [7.767, 7.928, 18.582], [3.986, 7.626, 17.878], [9.865, 10.44, 18.377], [6.57, 10.467, 21.08], [3.304, 9.618, 15.536], [6.995, 9.087, 15.482], [5.042, 9.63, 16.807]]}, "structure_after_r2SCAN": {"cell_angstrom": [10.5, 10.5, 30.0], "elements": "O O O O O O O O O O Si O O Si O Si O Si Si Si O O Si O Si Si O O O O O O O O O Si Si Si Si O O O O Si Si Si Si O O O O O O Si O Si Si Si O Si Si O O O Si O O O O O O O O O Hf O O Hf O O O O Hf Hf O Hf Hf O O O O O O O Hf Hf Hf O O O Hf O O O O Hf O O O O O Hf Hf O O O O Hf O O O Hf Hf O O Hf Hf O O O Hf O Hf O O Hf Hf O Hf O Hf O O O Th O O O Th O O O O B O Th Th O O Th B O O O O O Th", "tags": "11111101011001100110110011000111111010000000110010101101010001010100000021221212222211112112111112211221111222121222221121212211222221111121221111111111111111111111111", "positions_angstrom": [[0.048, 7.835, 11.798], [0.735, 6.303, 13.623], [9.205, 9.844, 10.916], [1.175, 0.438, 10.28], [9.726, 5.361, 11.439], [8.741, 3.04, 13.277], [4.453, 9.65, 7.028], [6.602, 1.497, 15.758], [8.537, 1.467, 6.579], [8.317, 7.305, 10.462], [3.191, 6.244, 11.935], [7.376, 3.233, 5.266], [0.946, 4.693, 7.268], [3.305, 0.914, 12.322], [6.136, 0.205, 10.913], [6.876, 3.673, 9.19], [5.668, 2.308, 6.791], [5.279, 9.497, 11.605], [1.378, 2.05, 10.562], [7.638, 4.477, 6.307], [7.508, 4.72, 10.238], [6.97, 2.137, 9.674], [7.037, 1.801, 6.052], [3.736, 7.984, 9.087], [10.292, 2.577, 13.202], [10.302, 10.253, 9.789], [4.227, 7.091, 6.68], [0.634, 2.072, 6.86], [2.06, 8.692, 7.161], [8.178, 8.269, 12.87], [5.078, 6.195, 15.218], [1.323, 3.368, 16.342], [5.772, 9.346, 13.14], [0.172, 2.403, 11.587], [0.975, 3.592, 13.724], [10.15, 5.696, 7.292], [9.021, 8.34, 11.496], [1.544, 3.213, 7.597], [5.978, 0.838, 9.438], [6.539, 0.26, 5.674], [0.088, 8.867, 8.994], [5.784, 6.479, 8.657], [7.687, 3.846, 7.805], [4.573, 2.698, 7.917], [4.556, 4.92, 14.369], [4.887, 7.122, 9.834], [0.469, 8.68, 7.412], [9.09, 5.178, 6.167], [1.773, 5.83, 11.255], [5.279, 3.87, 8.832], [1.021, 0.63, 16.542], [10.352, 9.984, 6.636], [10.446, 1.334, 14.259], [7.281, 9.269, 13.768], [9.738, 0.863, 8.766], [0.43, 6.245, 12.051], [5.798, 6.813, 7.049], [8.754, 5.763, 10.203], [4.536, 1.378, 8.873], [9.944, 0.983, 7.166], [3.575, 8.362, 7.498], [4.315, 5.976, 10.803], [6.461, 5.6, 6.22], [1.83, 0.395, 18.757], [6.073, 9.755, 6.891], [2.111, 0.36, 13.26], [9.519, 5.755, 8.785], [6.605, 8.215, 6.739], [3.15, 3.108, 7.256], [6.627, 10.364, 8.307], [1.504, 2.949, 9.185], [10.481, 7.232, 6.895], [5.033, 1.273, 22.575], [2.07, 6.931, 15.797], [1.531, 7.994, 23.965], [1.528, 9.248, 22.382], [3.504, 4.044, 15.278], [6.78, 5.41, 22.864], [8.132, 2.156, 19.629], [1.533, 6.523, 22.577], [6.779, 4.035, 24.335], [8.527, 9.25, 22.382], [10.28, 5.412, 22.865], [5.033, 2.743, 23.966], [4.962, 10.092, 18.705], [3.01, 6.741, 18.827], [1.483, 4.195, 20.215], [10.356, 10.369, 20.718], [8.53, 6.526, 22.575], [7.537, 0.333, 17.811], [3.883, 1.273, 17.013], [1.534, 3.997, 22.385], [1.478, 5.364, 18.536], [3.263, 0.103, 20.739], [0.356, 7.38, 16.948], [10.232, 3.888, 17.457], [8.537, 0.142, 19.684], [3.282, 1.595, 24.392], [3.28, 4.036, 24.343], [10.639, 3.078, 19.267], [7.151, 2.505, 17.612], [10.276, 1.596, 24.392], [3.282, 6.847, 24.393], [7.971, 0.229, 13.688], [3.105, 2.902, 20.002], [5.704, 5.942, 17.09], [6.782, 7.255, 18.202], [6.78, 9.287, 24.34], [8.531, 1.278, 22.566], [5.031, 6.525, 22.573], [10.405, 5.523, 16.221], [10.278, 0.16, 22.866], [4.88, 4.09, 20.182], [6.779, 6.844, 24.392], [10.28, 6.846, 24.391], [5.037, 9.249, 22.38], [5.028, 3.998, 22.384], [3.28, 0.161, 22.865], [6.749, 4.899, 20.646], [6.331, 4.125, 16.778], [1.53, 1.273, 22.582], [3.799, 1.256, 19.031], [5.032, 7.994, 23.964], [8.447, 4.486, 18.33], [3.281, 9.287, 24.334], [8.531, 2.744, 23.961], [1.664, 9.44, 20.239], [9.075, 7.564, 17.714], [8.531, 4.002, 22.379], [6.785, 1.593, 24.389], [8.53, 7.995, 23.966], [10.279, 4.038, 24.336], [6.783, 0.158, 22.864], [3.34, 8.036, 20.29], [4.539, 5.258, 18.564], [1.57, 5.016, 15.045], [8.609, 4.006, 20.225], [10.54, 8.774, 15.555], [1.531, 2.746, 23.969], [3.236, 5.375, 20.7], [3.282, 5.408, 22.869], [10.276, 9.288, 24.337], [10.236, 5.148, 20.793], [1.39, 8.102, 18.601], [5.614, 8.65, 20.204], [2.815, 2.101, 11.319], [4.397, 1.544, 13.35], [5.488, 2.514, 19.061], [6.708, 2.222, 13.609], [5.652, 8.183, 10.775], [3.808, 10.114, 11.486], [5.753, 4.166, 13.646], [3.14, 7.747, 12.482], [0.814, 0.33, 17.84], [3.405, 5.336, 13.261], [9.145, 0.266, 15.898], [1.899, 8.615, 14.128], [8.02, 8.6, 19.58], [9.04, 2.44, 16.727], [2.489, 1.756, 15.24], [8.019, 7.78, 18.486], [4.326, 7.648, 17.598], [10.052, 10.408, 18.14], [6.756, 10.47, 20.76], [3.422, 9.732, 15.311], [7.162, 8.975, 15.351], [5.232, 9.825, 16.506]]}, "run_times": ["melt and quench of 2 cells with the learned potential PET-MAD, 64 runs (167 atoms): 2,367 to 5,486 s each on 4 vCPUs (AMD EPYC, Intel Xeon).", "r²SCAN relaxation, 128 runs (167 atoms): 151 to 1,305 s each on 16 vCPUs (AMD EPYC, Intel Xeon).", "HSE06 single point, 4 runs (167 atoms): 779 to 1,494 s each on 16 vCPUs (AMD EPYC, Intel Xeon)."]}